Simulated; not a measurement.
{"formula": "YScIn2O6", "space_group": "R3", "property": "Seebeck coefficient against doping and temperature", "of": {"carriers": "holes"}, "method": {"name": "Boltzmann equation at a constant relaxation time, on HSE06's bands with spin–orbit coupling, as our own script fitted them to its levels and r²SCAN's", "program": "The DFT code and BoltzTraP2 26.3.1", "known_error": "In our only tests with gaps over 1 eV in r²SCAN, on three oxides and TiCoSb, whose gaps reach 2.2 eV, it fell short of all 14 measured coefficients, typically by a third."}, "notes": ["BoltzTraP2 interpolated the bands from 269 k-points that symmetry leaves distinct, and misses further points near the edges by about 2 meV.", "Each mass is that of one parabolic band with as many holes and the same conductivity or Seebeck coefficient.", "The values without an axis are for grains of all orientations side by side.", "While one sign of carrier conducts, the coefficient depends on how the relaxation time changes with energy, and not on its length. The second set of values has scattering in proportion to the density of states, which in doped crystals missed measurements by more, nearly always falling short, and sometimes had the wrong sign.", "Doping only moves the Fermi level in the static crystal's bands, which is crude at 10²¹ per cm³. Phonon drag and polarons are left out, and whether the crystal can be so doped or so heated isn't calculated.", "The remaining notes are on the crystal's structure and ground state.", "The gap in r²SCAN is typically 20 to 30% too narrow, by our tests."], "caution": "Some of these results are doubtful; see the notes after them.", "structure": {"cell": {"a": 5.528, "c": 14.673}, "sites": [["Y", "3a", 0, 0, 0], ["Sc", "3a", 0, 0, 0.493], ["In", "3a", 0, 0, 0.281], ["In", "3a", 0, 0, 0.7845], ["O", "9b", 0.0136, 0.7191, 0.391], ["O", "9b", 0.0309, 0.3575, 0.5541]], "relaxed_in": "r²SCAN", "starting_structure": "a calculated one from the Alexandria database"}, "values": {"net_doping_per_cm3": [1e+18, 1e+19, 1e+20, 1e+21], "seebeck_coefficient_microvolt_per_K": {"300 K": [809, 611, 413, 218], "600 K": [866, 668, 469, 271], "900 K": [896, 698, 499, 301]}, "seebeck_coefficient_with_scattering_by_density_of_states_microvolt_per_K": {"300 K": [766, 567, 370, 183], "600 K": [848, 650, 451, 255], "900 K": [887, 689, 491, 293]}, "seebeck_coefficient_by_axis_microvolt_per_K": {"a": {"300 K": [809, 611, 412, 216], "600 K": [859, 661, 462, 264], "900 K": [888, 689, 491, 292]}, "c": {"300 K": [810, 612, 414, 221], "600 K": [880, 681, 483, 286], "900 K": [911, 713, 514, 316]}}, "conductivity_over_relaxation_time_1e18_per_ohm_m_s": {"300 K": [0.0078, 0.078, 0.77, 7.4], "600 K": [0.0056, 0.056, 0.56, 5.4], "900 K": [0.0044, 0.044, 0.44, 4.3]}, "conductivity_over_relaxation_time_by_axis_1e18_per_ohm_m_s": {"a": {"300 K": [0.008, 0.08, 0.8, 7.6], "600 K": [0.0056, 0.056, 0.56, 5.4], "900 K": [0.0043, 0.043, 0.42, 4.1]}, "c": {"300 K": [0.0073, 0.072, 0.72, 6.8], "600 K": [0.0055, 0.055, 0.55, 5.4], "900 K": [0.0047, 0.047, 0.47, 4.6]}}, "fermi_level_below_the_valence_band_top_eV": {"300 K": [-0.19, -0.13, -0.07, 0.0], "600 K": [-0.42, -0.31, -0.19, -0.06], "900 K": [-0.68, -0.5, -0.32, -0.14]}, "conductivity_mass_in_electron_masses": {"300 K": [3.6, 3.6, 3.6, 3.8], "600 K": [5.0, 5.0, 5.1, 5.2], "900 K": [6.4, 6.4, 6.4, 6.6]}, "seebeck_mass_in_electron_masses": {"300 K": [12, 12, 12, 11], "600 K": [8.9, 8.9, 8.9, 8.7], "900 K": [7.5, 7.5, 7.5, 7.4]}, "highest_power_factor_over_relaxation_time_1e10_W_per_m_K2_s": {"300 K": 35, "600 K": 39, "900 K": 39}, "doping_at_that_power_factor_per_cm3": {"300 K": 1e+21, "600 K": 1e+21, "900 K": 1e+21}, "seebeck_coefficient_at_that_power_factor_microvolt_per_K": {"300 K": 218, "600 K": 271, "900 K": 301}, "gap_of_these_bands_eV": 4.31}, "ground_state": {"method": "r²SCAN", "program": "dft", "energy_above_hull_meV_per_atom": 58, "magnetic_order": "none"}, "notes_on_the_results": {"notes": ["The bands are r²SCAN's, corrected by a fit to HSE06's own levels at 54 k-points. Near the edges the fit misses a point that is left out of it by about 6 meV, on average.", "The bands have a gap of 4.31 eV, against a gap of 3.37 eV in r²SCAN with spin–orbit coupling.", "Within 0.3 eV of their top, the valence bands have maxima at a point near k = (0.29, 0.33, 0.02) (2 valleys, in one spin–orbit branch), at Γ (one valley, shared by 2 bands, 0.01 eV lower), at a point near k = (0.32, 0.31, 0.08) (6 valleys, in one spin–orbit branch, 0.01 eV lower), at a point near k = (0.07, 0.21, 0.5) (6 valleys, 0.22 eV lower) and further off at other points. Here k is in the reciprocal axes of the conventional cell. Valleys with a barrier of under 15 meV between them count as one. Where the coupling parts the spins, a valley that is named for a point may lie beside it.", "The highest power factor is sought among the dopings of 10¹⁷ to 10²¹ per cm³ that give the coefficient the carriers' own sign, and leave the Fermi level within 0.5 eV of the gap. At 300, 600 and 900 K it is still rising at one of those limits."]}, "run_times": {"this_property": ["r²SCAN+SOC single point with band energies, 4 runs (10 atoms, 4×4×4 k-mesh): from 9 s (bands at 28 k-points) to 49 s (bands at 163 k-points) on 16 vCPUs (Intel Xeon), summing to 99 s.", "r²SCAN+SOC single point with band energies (10 atoms, 4×4×4 k-mesh, bands at 6 k-points): 25 s on 4 vCPUs (Intel Xeon).", "Gaussian-process model of a hybrid's correction to the bands, 3 runs: 2 to 3 s each on 4 vCPUs (AMD EPYC), summing to 7 s.", "HSE06+SOC single point with band energies, 2 runs (10 atoms, 3×3×3 k-mesh, light settings): 2.8 min (bands at 20 k-points) and 3.0 min (bands at 28 k-points) on 16 vCPUs (Intel Xeon).", "BoltzTraP2, band interpolation and Boltzmann transport (10 atoms, 18 bands, 269 irreducible k-points): 16 s on 4 vCPUs (AMD EPYC).", "BoltzTraP2, band interpolation and search for valleys (10 atoms, 18 bands, 269 irreducible k-points): 6 s on 4 vCPUs (AMD EPYC).", "Together these used 2.0 vCPU-hours."]}}